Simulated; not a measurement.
{"formula": "As2Te2Se", "space_group": "R-3m", "property": "refractive index and optical absorption", "method": {"name": "r²SCAN+rVV10 by independent particles, moved to HSE06's gap, without excitons, local fields, phonons or spin–orbit coupling", "program": "dft", "known_error": "In our tests on 54 crystals with direct gaps over 1.2 eV, it missed the refractive index measured below the gap by 3% on average, while Abbe numbers were about a quarter too high, and absorption near the edge was often only half the measured."}, "notes": ["Local fields would lower the index and the absorption most for light polarised perpendicular to its layers. In our tests on four layered semiconductors, that index less the one within the layers was 0.2 to 0.6 too high, so a large birefringence may be half the real one, and a small one many times too small or of the wrong sign.", "The remaining notes are on the crystal's structure and ground state.", "Without spin–orbit coupling, a narrow gap in r²SCAN+rVV10 of a compound of Sb, Te, Hg or Tl can be too wide as well as too narrow.", "With spin–orbit coupling a gap in r²SCAN+rVV10 is usually too narrow, so it needn't be nearer the real one than the gap without."], "caution": "Some of these results are doubtful; see the notes after them.", "structure": {"cell": {"a": 3.954, "c": 29.546}, "sites": [["As", "6c", 0, 0, 0.3898], ["Te", "6c", 0, 0, 0.2221], ["Se", "3a", 0, 0, 0]], "relaxed_in": "r²SCAN+rVV10", "starting_structure": "a calculated one, made by putting other elements into a structure from the Materials Project or the Crystallography Open Database and relaxing it with the learned potential PET-OMat"}, "values": {"refractive_index_at_long_wavelengths": 5.83, "electronic_permittivity": 34.0, "refractive_index_at_589_nm": 6.83, "refractive_index_at_589_nm_by_polarisation": {"across c": 6.25, "along c": 8.29}, "birefringence_at_long_wavelengths": 0.835, "birefringence_at_589_nm": 2.04, "abbe_number": null, "onset_of_direct_absorption_at_1_per_μm_eV": 1.03, "onset_above_band_gap_eV": 0.21, "onset_of_direct_absorption_at_10_per_μm_eV": 1.25, "direct_absorption_at_589_nm_per_μm": 79, "efficiency_of_an_ideal_solar_cell_0.5_μm_thick_by_direct_absorption_percent": 23.4}, "ground_state": {"method": "r²SCAN+rVV10", "program": "dft", "energy_above_hull_meV_per_atom": 1, "magnetic_order": "none"}, "notes_on_the_results": {"notes": ["Every transition is moved up by 0.24 eV, which makes the least direct gap 0.90 eV, as in HSE06. The band gap in HSE06 is 0.82 eV, and without phonons nothing is absorbed between the two.", "The transition across r²SCAN+rVV10's least direct gap, at Γ, is allowed: its Kane energy 2|p|²/m is 1.0 eV, as a mean over polarisations (0.00 across c and 3.0 along c).", "The polarisations' onsets lie close together: their spread, from where one reaches 1 per μm to where all do, is 0.01 eV.", "Up to 8 eV, the mean ε₂, smoothed, has a peak of 70 at 2.3 eV.", "Light of 589 nm lies above the direct gap, so the index there is the real part of a complex one, which we haven't tested and which can change fast with the wavelength. The mean index doesn't rise from 656 nm to 486, where it is 6.81 and 5.18, so it has no Abbe number.", "Sunlight (AM1.5G) offers 53.2 mA/cm² above the band gap of 0.82 eV, of which a film 500 nm thick on a mirror, with no reflection at its front, absorbs 47.7. With only the radiative loss of a perfect absorber with that gap, a film's efficiency would be 23.4%.", "Spin–orbit coupling, which is left out, narrows the least direct gap by 0.23 eV, and may move the onsets by as much.", "The onsets share the error of HSE06's gap. In our tests on 27 semiconductors to which it gave under 1 eV, HSE06 missed the measured gap by 0.2 eV on average."]}, "run_times": {"this_property": ["HSE06 single point with band energies (5 atoms, 121 k-points, bands at 9 k-points): 83 s on 16 vCPUs (AMD EPYC).", "r²SCAN+rVV10 single point with independent-particle optics, 2 runs (5 atoms, 338 k-points): 18 s (1 k-point for the optics, 9 empty bands) and 8.5 min (25 empty bands) on 4 vCPUs (AMD EPYC).", "Together these used 57 vCPU-minutes."]}}